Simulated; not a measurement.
{"formula": "Li5TcO6", "space_group": "C2/m", "property": "band gap", "method": {"name": "HSE06, without phonons or spin–orbit coupling, but for the values that name the coupling", "program": "dft", "known_error": "In our tests on 25 oxides of early transition metals to which it gave 2 to 4 eV, HSE06 missed the measured gap, mostly an edge of absorption, by 0.4 eV on average, and was usually too wide."}, "notes": ["Coordinates of k are in the reciprocal axes of the conventional cell."], "values": {"band_gap_eV": 2.58, "gap_type": "indirect", "valence_top_at": "zone-boundary point k = (0, 1, 0)", "conduction_bottom_at": "zone-boundary point k = (0.5, 0.5, −0.5)", "least_direct_gap_eV": 2.7, "least_direct_gap_at": "zone-boundary point k = (0, 1, 0)", "band_gap_with_spin_orbit_eV": 2.57}, "structure": {"cell": {"a": 5.005, "b": 8.648, "c": 4.977, "beta": 109.93}, "sites": [["Li", "2a", 0, 0, 0], ["Li", "4g", 0, 0.3244, 0], ["Li", "4h", 0, 0.1669, 0.5], ["Tc", "2d", 0, 0.5, 0.5], ["O", "4i", 0.2713, 0, 0.728], ["O", "8j", 0.2312, 0.3463, 0.7341]], "relaxed_in": "r²SCAN", "starting_structure": "a calculated one from the Open Quantum Materials Database"}, "ground_state": {"method": "r²SCAN", "program": "dft", "energy_above_hull_meV_per_atom": 0, "band_gap_eV": 1.69, "magnetic_order": "none"}, "notes_on_the_results": {"notes": ["The gap with spin–orbit coupling is HSE06's, less the 0.01 eV that the coupling takes from the gap in r²SCAN on this structure."]}, "run_times": {"this_property": ["HSE06 single point with band energies (12 atoms, 100 k-points, bands at 7 k-points): 10 s on 16 vCPUs (AMD EPYC).", "r²SCAN+SOC single point with band energies (12 atoms, 100 k-points, with a search for the band edges over many further k-points): 7 s on 16 vCPUs (AMD EPYC).", "Together these used 4.5 vCPU-minutes.", "Of these, the runs added for a study of the band edges with spin–orbit coupling (methods run: r²SCAN+SOC) used 1.9 vCPU-minutes.", "A calculation may also rest on runs that weren't added for it."]}}